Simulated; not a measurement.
{"formula": "BaNd2CoS5", "space_group": "I4/mcm", "property": "lattice thermal conductivity", "of": {"temperature_K": 300}, "method": {"name": "the phonons' Boltzmann equation with three-phonon, four-phonon and isotope scattering but none by spins, and wave-like tunnelling between branches, on forces from r²SCAN", "program": "Our DFT code, phono3py 4.13 and FourPhonon 1.3, with our own scripts for the force constants", "known_error": "In our test of r²SCAN near 300 K on 44 crystals that are bonded in three dimensions, it lay typically 13% above single crystals' measured values and 50% above polycrystals', and one in ten was off by a factor of 2. None of those was a metal or a magnet, or held hydrogen."}, "notes": ["The conductivity is a mean over directions, for the perfect lattice as it is at 0 K, whether or not that survives to this temperature.", "The force constants were fitted to the forces in 66 randomly displaced supercells, with Born charges found by perturbation theory in our DFT code with PBEsol+U, on the crystal as relaxed in that, with a U of 3.32 eV on Co.", "The forces are those of the antiferromagnetic state that was calculated, at 0 K. Heat that the spins carry is left out, and so is their scattering of phonons. That scattering would lower the lattice's part, above all where the spins are disordered. In our test at 300 K, MnF₂, MnO and MnTe, and NiO and Fe₂O₃ with a U, came out at 0.7 to 1.4 times their measured conductivities, but Cr₂O₃ at 3.4 times.", "The strongest bonds set the cubic forces' share, which says little of a loosely held atom.", "The carriers' medians are weighted by the heat that each mode carries, and that of the free path needn't be the product of the other two. These medians follow whichever modes still carry the heat, so more scattering can raise them.", "Branches are counted from the lowest at each wavevector.", "The phonons' mesh has 490 wavevectors, and a listed mode's share of the heat is that of all its equivalent wavevectors together. The modes nearest Γ also stand for the longer waves that the mesh misses, so their shares, and those of the lowest frequencies, depend on the mesh.", "Tunnelling between branches is in the conductivity, and is left out of the shares of the heat and of the medians.", "The 4f levels of Nd, which scatter phonons and hold heat in a real crystal, are left out.", "An element's sites are numbered in the order in which the structure lists them.", "The heat capacity and the diffusivity too are the vibrations' alone.", "Wavevectors q are in the reciprocal axes of the conventional cell.", "Our tests of these vibrations against measurement had no crystal with a partly filled 4f shell in the core.", "The remaining notes are on the crystal's structure and ground state.", "Nd is calculated as trivalent, with its 4f electrons held in the core, so their moment and levels are left out. Its PAW file is pslibrary's, regenerated with an added f projector that was set by agreement with VASP.", "r²SCAN can choose the wrong magnetic order, or give one to a crystal that really has none."], "caution": "The crystal's structure or ground state is in some doubt; see the notes after the results.", "structure": {"cell": {"a": 7.869, "c": 13.562}, "sites": [["Ba", "4a", 0, 0, 0.25], ["Nd", "8h", 0.163, 0.663, 0], ["Co", "4b", 0, 0.5, 0.25], ["S", "4c", 0, 0, 0], ["S", "16l", 0.1464, 0.6464, 0.3647]], "relaxed_in": "r²SCAN", "starting_structure": "a measured one from the Crystallography Open Database"}, "values": {"conductivity_W_per_m_K": 1.6, "conductivity_by_axis_W_per_m_K": {"a": 1.5, "b": 1.5, "c": 1.6}, "isotopically_pure_conductivity_W_per_m_K": 1.6, "conductivity_in_100_nm_grains_W_per_m_K": 1.2, "frequency_below_which_heat_is_carried_in_100_nm_grains_cm-1": {"50%": 50, "90%": 152}, "percent_of_heat_by_the_lowest_three_branches_in_100_nm_grains": 63, "lattice_thermal_diffusivity_mm2_per_s": 0.93, "isochoric_heat_capacity_MJ_per_m3_K": 1.66, "heat_carriers": {"median_free_path_nm": 17, "median_speed_km_per_s": 2.4, "median_lifetime_ps": 7.1, "percent_of_heat_capacity_that_carries_half_the_heat": 0.64}, "frequency_below_which_heat_is_carried_cm-1": {"50%": 41, "90%": 131}, "percent_of_heat_by_frequency_cm-1": {"0 to 20": 10, "20 to 40": 36, "40 to 60": 25, "60 to 80": 5, "80 to 100": 8, "100 to 120": 5, "120 to 140": 3, "140 to 160": 3, "160 to 180": 1, "over 180": 5}, "percent_of_heat_by_branch": {"1": 21, "2": 26, "3": 25, "4": 1, "5": 0, "6": 1, "7 to 54": 26}, "modes_that_carry_the_most_heat": [{"branch": 2, "at": "q = (1/7, 0, 0)", "equivalent_wavevectors": 4, "frequency_cm-1": 17, "speed_km_per_s": 2.8, "lifetime_ps": 57, "percent_of_heat": 5.5}, {"branch": 3, "at": "q = (1/7, 0, 0)", "equivalent_wavevectors": 4, "frequency_cm-1": 28, "speed_km_per_s": 4.4, "lifetime_ps": 20, "percent_of_heat": 4.8}, {"branch": 3, "at": "q = (0, 0, 1/5)", "equivalent_wavevectors": 2, "frequency_cm-1": 24, "speed_km_per_s": 4.7, "lifetime_ps": 46, "percent_of_heat": 4.7}, {"branch": 1, "at": "q = (1/7, 0, 1/5)", "equivalent_wavevectors": 8, "frequency_cm-1": 20, "speed_km_per_s": 2.5, "lifetime_ps": 34, "percent_of_heat": 4.1}, {"branch": 3, "at": "q = (1/7, 0, 1/5)", "equivalent_wavevectors": 8, "frequency_cm-1": 36, "speed_km_per_s": 4.4, "lifetime_ps": 10, "percent_of_heat": 3.9}, {"branch": 2, "at": "q = (1/7, 0, 1/5)", "equivalent_wavevectors": 8, "frequency_cm-1": 22, "speed_km_per_s": 2.7, "lifetime_ps": 23, "percent_of_heat": 3.3}, {"branch": 3, "at": "q = (1/7, 1/7, 1/5)", "equivalent_wavevectors": 8, "frequency_cm-1": 46, "speed_km_per_s": 4.2, "lifetime_ps": 8.1, "percent_of_heat": 2.5}, {"branch": 3, "at": "q = (1/7, 1/7, 0)", "equivalent_wavevectors": 4, "frequency_cm-1": 40, "speed_km_per_s": 4.4, "lifetime_ps": 12, "percent_of_heat": 2.2}], "heat_capacity_weighted_anharmonic_linewidth_percent_of_frequency": 3.1, "cubic_forces_at_classical_thermal_displacements_percent_of_harmonic": 18, "four_phonon_percent_of_heat_carrying_phonons_scattering": 8, "tunnelling_percent_of_conductivity": 15}, "ground_state": {"method": "r²SCAN", "program": "our DFT code", "energy_above_hull_meV_per_atom": 5, "magnetic_order_without_4f_moments": "antiferromagnetic"}, "notes_on_the_results": {"notes": ["The conductivity would be 8% higher without four-phonon scattering, and unchanged in the relaxation-time approximation.", "Our own correction for the longest sound waves, which phono3py's mesh samples poorly, gives 13% of the conductivity.", "The grains' walls are taken to scatter every phonon. The conductivity in grains includes 0.24 W/(m K) of tunnelling, which was calculated again with the walls' scattering added to the modes' widths.", "Tunnelling isn't calculated again for the mean values without four-phonon scattering and with one isotope of each element, but is held at 0.24 W/(m K).", "By the fitted force constants, the lowest optical mode at Γ is 66 cm⁻¹, with 64% of its kinetic energy on Ba and 33% on Nd; and the lowest mode of the waves that double the cell, at the zone-boundary point q = (0, 0, 1), is 51 cm⁻¹, moving the atoms mostly perpendicular to c, with 69% of its kinetic energy on Nd and 22% on S (17% on S2). A mode can be low because its atoms are heavy, so these shares needn't show which atom is held most loosely.", "A separate calculation of its harmonic spectrum, by frozen waves, found no imaginary mode at its own wavevectors.", "The remaining notes are on the crystal's structure and ground state.", "Without a U, the gap in r²SCAN of a compound with moments on an open d shell can be several times too narrow."]}, "run_times": {"this_property": ["Drawing of randomly displaced supercells: 2 s on 4 vCPUs (Intel Xeon).", "Our DFT code, r²SCAN single point, 70 runs (spin-polarised): from 15 s (54 atoms, 4 k-points) to 2.7 min (90 atoms, 12 k-points) on 16 vCPUs, summing to 69 min.", "Our DFT code, PBEsol+U single point, 5 runs (18 atoms, spin-polarised): from 13 s (16 k-points, light settings) to 52 s (5×5×5 k-mesh) on 4 vCPUs (AMD EPYC), summing to 2.2 min.", "Our DFT code, PBEsol+U search for the lowest filling of the orbitals, 2 runs (18 atoms, 2×2×2 k-mesh, spin-polarised, light settings): 9 to 71 s each on 4 vCPUs (AMD EPYC).", "Our DFT code, PBEsol+U relaxation (18 atoms, 3×3×3 k-mesh, spin-polarised, 7 steps): 2.5 min on 4 vCPUs (AMD EPYC).", "Our DFT code, PBEsol+U single point with band energies, 2 runs (18 atoms, 5×5×5 k-mesh, spin-polarised): 27 s (bands at 18 k-points) and 35 s (bands at 42 k-points) on 16 vCPUs (AMD EPYC).", "Our DFT code, PBEsol+U single point with band energies (18 atoms, 5×5×5 k-mesh, bands at 5 k-points, spin-polarised): 57 s on 4 vCPUs (AMD EPYC).", "Our DFT code, PBEsol+U DFPT permittivity and Born charges with their ground state (18 atoms, 75 k-points, 144-point k-mesh for the field's response in a reduced basis, spin-polarised): 6.6 min on 16 vCPUs (AMD EPYC).", "phono3py and FourPhonon, phonon Boltzmann transport with three-phonon scattering and randomly sampled four-phonon processes, after a fit of force constants to given forces (18 atoms, 490 three-phonon q-points): 3.4 min on 16 vCPUs (AMD EPYC).", "Together these used 22 vCPU-hours."]}}